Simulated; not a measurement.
{"formula": "InZr4S8", "space_group": "F-43m", "property": "plasma frequency and Fermi velocity", "method": {"name": "r²SCAN", "program": "The DFT code and BoltzTraP2 26.3.1", "known_error": "In our tests on 28 metals, its plasma frequencies missed the measured ones by 13% in the median and were mostly too high, most of all in the magnets Fe and FeSn, at 1.7 and 2.6 times the measured."}, "notes": ["BoltzTraP2 interpolated the bands from 250 irreducible k-points. The sums over the Fermi surface are at 300 K, without spin–orbit coupling, averaged over magnetic domains. The plasma frequency is Drude's, unscreened. All electrons are taken to have one mean free path λ, which isn't calculated. Correlations that make electrons heavier are left out.", "These are the figures of the magnetic order that is given, and can change much with that order."], "caution": "The crystal's structure or ground state is in some doubt; see the notes after the results.", "structure": {"cell": {"a": 10.64}, "sites": [["In", "4a", 0, 0, 0], ["Zr", "16e", 0.3844, 0.3844, 0.3844], ["S", "16e", 0.135, 0.135, 0.135], ["S", "16e", 0.6225, 0.6225, 0.6225]], "relaxed_in": "r²SCAN", "starting_structure": "a calculated one from the Alexandria database"}, "values": {"plasma_frequency_eV": 1.75, "rms_fermi_velocity_1e5_m_per_s": 3.4, "resistivity_times_mean_free_path_1e-16_ohm_m2": 58.3}, "ground_state": {"method": "r²SCAN", "program": "dft", "energy_above_hull_meV_per_atom": 45, "magnetic_order": "antiferromagnetic"}, "notes_on_the_results": {"notes": ["On their own k-mesh, these sums have 0.23 states per eV and atom at the Fermi level.", "The remaining notes are on the crystal's structure and ground state.", "Another structure of this formula, one from Alexandria in space group R-3m, lies 41 meV per atom below the crystal.", "Only some starts reach its moments, and DFT often gives such a metal moments that the real one lacks, so this one's may not be real."]}, "run_times": {"this_property": ["r²SCAN single point with band energies, 7 runs (26 atoms, 216 k-points, spin-polarised): from 40 s (bands at 20 k-points) to 3.5 min (bands at 320 k-points) on 16 vCPUs, summing to 14 min.", "BoltzTraP2, band interpolation and Boltzmann transport, 4 runs (26 atoms, 16 bands): from 3 s (50 irreducible k-points) to 5 s (20 irreducible k-points) on 4 vCPUs (Intel Xeon), summing to 16 s.", "Together these used 3.8 vCPU-hours."]}}